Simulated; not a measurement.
{"formula": "Cd4Te3Se", "space_group": "R3m", "property": "band gap under pressure", "method": {"name": "r²SCAN+rVV10, from cells of slightly less and more volume with the shape and atoms relaxed, at 0 K", "program": "dft", "known_error": "In our tests of r²SCAN on nine mostly stiff crystals without moments, the gap's dE/d ln V was on average 1.0 eV from the measured one and its dE/dP 7 meV per GPa, though a soft crystal's error per GPa can be many times that."}, "notes": ["The slopes leave out spin–orbit coupling, which can change them.", "The remaining notes are on the crystal's structure and ground state.", "Without spin–orbit coupling, a narrow gap in r²SCAN+rVV10 of a compound of Sb, Te, Hg or Tl can be too wide as well as too narrow.", "With spin–orbit coupling a gap in r²SCAN+rVV10 is usually too narrow, so it needn't be nearer the real one than the gap without."], "values": {"gap_slope_with_pressure_meV_per_GPa": 34.7, "gap_slope_with_log_volume_eV": -1.56, "least_direct_gap_slope_with_log_volume_eV": -1.56, "hydrostatic_bulk_modulus_GPa": 44.9}, "structure": {"cell": {"a": 4.536, "c": 44.43}, "sites": [["Cd", "3a", 0, 0, 0], ["Cd", "3a", 0, 0, 0.2473], ["Cd", "3a", 0, 0, 0.4948], ["Cd", "3a", 0, 0, 0.7424], ["Te", "3a", 0, 0, 0.184], ["Te", "3a", 0, 0, 0.4315], ["Te", "3a", 0, 0, 0.9364], ["Se", "3a", 0, 0, 0.6829]], "relaxed_in": "r²SCAN+rVV10", "starting_structure": "a calculated one from the Alexandria database"}, "ground_state": {"method": "r²SCAN+rVV10", "program": "dft", "energy_above_hull_meV_per_atom": 14, "band_gap_eV": 0.78, "band_gap_with_spin_orbit_eV": 0.52, "magnetic_order": "none"}, "notes_on_the_results": {"notes": ["With 2% less and more volume (steps of 0.02 in ln V), and the shape and atoms relaxed, the pressure changes by +0.94 and −0.86 GPa, which is a bulk modulus of 44.9 GPa. Each 1% of volume changes a by 0.34% and c by 0.32%.", "The r²SCAN+rVV10 gap changes by +30 meV when squeezed and by −33 meV when stretched, so dE/d ln V is −1.56 eV and dE/dP is 34.7 meV per GPa.", "The gap stays direct, so the least direct gap has nearly the same slope.", "The remaining notes are on the crystal's structure and ground state.", "Another structure of this formula, one from the Materials Project in space group Pmm2, lies 6 meV per atom below the crystal."]}, "run_times": {"this_property": ["r²SCAN+rVV10 relaxation in a fixed cell, 5 runs (8 atoms, 128 k-points): from 8 s (1 step) to 16 s (4 steps) on 16 vCPUs (AMD EPYC), summing to 64 s.", "r²SCAN+rVV10 single point with band energies, 3 runs (8 atoms, bands at 25 k-points): from 19 s (100 k-points) to 20 s (98 k-points) on 4 vCPUs (AMD EPYC), summing to 58 s.", "Together these used 21 vCPU-minutes."]}}